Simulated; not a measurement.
{"material": "amorphous SiO₂/largely crystalline HfO₂ with an oxide layer of 75% Pm and 25% W", "family": "dipole layers between amorphous silica and largely crystalline hafnia", "design": {"dopant": "W", "codopant": "Pm", "share": 75}, "added_cations_1e14_per_cm2": {"Pm": 5.44, "W": 1.81}, "method": "Learned potentials made this structure. NEP89 quenched the two films, and PET-MAD relaxed them, and then, with every mass set to 25 u, melted the middle of the stack at 5000 K, held it at 3200 K for 4.5 ps, cooled it to 1400 K in 9 ps and then to 100 K, and relaxed it. r²SCAN in our DFT code at 500 eV (PAW, Γ point, dipole correction) then relaxed it for up to 12 steps, towards 0.12 eV/Å. Atoms tagged 0 stayed where the potentials put them, and those tagged 2 moved as one body. The undoped stacks' and crystalline oxides' values were calculated beforehand in our DFT code, with the same PAW files. A threshold shift is the vacuum step of a blank, which is the same stack with a layer of HfO₂, less this stack's. The learned potential is poor for open 4f shells, so it melted La in place of Pm, and only the DFT relaxation tells the two apart. There Pm is trivalent, with its 4f electrons held in the core, so their levels are left out of the gap.", "check_against_measurements": "This method missed its check: for six elements, differences between mean shifts were 0.32 V off, where 0.25 was allowed and predicting no change gives 0.44. That supports a large change's direction, and not its size. The other quantities are unchecked. No measured shift was compared for Pm. No measured shift was compared for W.", "limits": "There is no silicon channel, gate metal or fixed charge, and the layer was put at the interface by hand. The potentials have no explicit long-range electrostatics. PET-MAD's energies favour large dipoles more than r²SCAN's do, so it probably exaggerates differences between layers. The slab's free faces can set its gap. The melt's height is fixed by an assumed volume for each oxide, which the added thickness mostly repeats.", "note": "This is one small glass. Its step scatters from glass to glass by 0.6 to 1.2 V, depending on the layer, so only the mean of many is a prediction. A state's shares are as our DFT code divides it among the atoms, and another division would give other shares.", "caution": "Some of these results are doubtful; see the notes after them.", "zero_of_the_shifts": "The blank only adds HfO₂ to HfO₂, which should shift nothing, yet its vacuum step lies 0.26 ± 0.05 V from that of the stack with no layer, for an unknown cause. So the zero of these shifts is unsure by about that much, and those from the blank were mostly more negative than the measured ones.", "threshold_shift_of_all_cells_V": {"mean": -0.418, "standard_error": 0.075, "cells": 128, "mean_from_the_stack_with_no_layer": -0.153}, "r2SCAN": {"vacuum_step_hafnia_less_silica_eV": -1.137, "slab_gap_eV": 3.424, "highest_filled_state_shares": {"Si": 0.0, "O": 0.95, "Hf": 0.02, "Pm": 0.02, "W": 0.0}, "lowest_empty_state_shares": {"Si": 0.01, "O": 0.39, "Hf": 0.01, "Pm": 0.04, "W": 0.55}, "threshold_shift_V": -0.104, "largest_force_left_eV_per_angstrom": 0.205, "dopants": {"Pm": {"effective_coordination_number": 5.92, "oxygen_bond_angstrom": 2.399, "share_of_its_oxygens_on_Si": 0.31, "share_of_its_oxygens_on_Hf": 0.66}, "W": {"effective_coordination_number": 4.39, "oxygen_bond_angstrom": 1.832, "share_of_its_oxygens_on_Si": 0.22, "share_of_its_oxygens_on_Hf": 0.44}}, "Si_O_Si_bridges": 42, "oxygens_on_one_Si": 12, "O_O_bonds": 0}, "structure_from_the_learned_potentials": {"cell_angstrom": [10.5, 10.5, 30.0], "elements": "Si Si O O O O Si Si O Si Si Si O O Si O O O O O Si Si Si O Si Si O O Si Si O Si O O O O O Si Si O O O O O O O O O O O Si O Si O O O Si O O O Si O O O O O O O O Si Si O O O O O Hf Hf Hf O O O Hf O O O O O Hf O Hf O Hf O O O O Hf O O Hf O Hf Hf Hf O O Hf Hf O Hf O O O O O Hf O O O O O Hf Hf Hf O Hf O Hf O O O O O O Hf O O O O O Hf O Hf O O O O Pm W O O W O O Pm Pm O Pm Pm O O O O O Pm O", "tags": "11101110100010000010101010011111000100001110011001001010010111100110010111211111121212222121212112221222111211222212111221212112221111222222112111111111111111111111111", "positions_angstrom": [[3.412, 8.403, 12.785], [8.022, 1.156, 9.275], [2.46, 5.843, 9.664], [2.651, 1.291, 7.314], [7.644, 8.461, 12.698], [9.868, 8.98, 11.437], [6.436, 8.714, 13.724], [8.625, 1.405, 6.205], [9.73, 3.72, 12.167], [2.862, 2.906, 7.245], [1.826, 6.92, 8.598], [10.411, 3.842, 6.155], [3.35, 6.8, 13.469], [6.499, 3.457, 7.478], [7.624, 4.631, 7.522], [4.256, 3.054, 6.324], [7.015, 5.874, 6.698], [8.949, 10.359, 5.782], [6.721, 10.155, 14.45], [7.37, 8.236, 5.657], [10.403, 10.496, 11.113], [3.783, 0.12, 7.352], [3.64, 4.676, 9.803], [3.461, 9.398, 6.321], [8.608, 7.929, 11.526], [7.291, 8.768, 8.863], [8.755, 1.414, 7.848], [0.414, 2.68, 14.316], [0.256, 2.581, 12.73], [6.832, 4.081, 10.069], [2.251, 9.182, 13.518], [3.589, 1.351, 16.791], [2.096, 7.242, 5.452], [6.136, 8.044, 7.973], [7.091, 1.838, 5.719], [3.509, 0.951, 15.199], [9.135, 4.276, 7.068], [0.604, 6.722, 5.939], [6.324, 7.329, 6.509], [3.176, 3.6, 8.703], [1.721, 2.655, 12.072], [1.438, 10.482, 10.516], [7.193, 2.454, 9.87], [7.843, 4.937, 9.086], [9.776, 2.42, 5.573], [7.67, 7.971, 10.204], [1.528, 8.356, 9.247], [1.421, 3.504, 6.738], [3.222, 7.095, 7.774], [7.258, 4.447, 11.607], [3.409, 7.758, 6.296], [8.639, 8.682, 7.904], [8.617, 4.92, 12.399], [4.869, 7.239, 5.788], [3.303, 8.623, 11.155], [10.0, 7.893, 5.674], [8.78, 8.806, 6.255], [4.36, 2.045, 12.465], [7.026, 10.352, 9.111], [5.313, 4.647, 9.736], [3.232, 3.159, 12.395], [9.086, 6.392, 11.814], [3.456, 4.335, 11.345], [5.224, 0.85, 7.128], [3.758, 9.966, 8.813], [10.389, 0.946, 12.488], [5.33, 4.743, 15.081], [0.204, 5.249, 5.318], [0.657, 6.54, 7.556], [2.573, 9.42, 9.923], [5.748, 2.313, 6.606], [9.279, 0.745, 10.223], [2.148, 5.095, 15.804], [5.793, 2.585, 20.912], [7.899, 2.552, 24.676], [2.217, 2.2, 17.125], [7.357, 5.88, 18.974], [4.854, 4.458, 20.538], [4.935, 7.794, 20.514], [3.84, 8.024, 18.666], [6.287, 9.593, 21.083], [2.65, 6.056, 24.67], [10.336, 7.846, 20.503], [10.341, 2.555, 24.619], [0.886, 0.597, 18.955], [7.901, 6.05, 24.671], [2.643, 9.556, 24.674], [10.295, 7.807, 22.662], [9.046, 7.804, 24.249], [6.432, 7.502, 14.788], [6.459, 9.552, 23.149], [8.584, 1.062, 19.43], [9.047, 0.801, 24.251], [0.56, 4.12, 18.667], [7.572, 4.298, 22.859], [3.744, 6.181, 20.499], [1.461, 9.092, 16.704], [3.793, 0.803, 24.249], [5.045, 0.802, 22.664], [7.574, 0.799, 22.863], [1.849, 2.499, 19.108], [5.046, 7.801, 22.662], [3.793, 7.805, 24.246], [3.796, 4.304, 24.251], [10.167, 0.62, 20.548], [6.497, 7.913, 19.186], [0.086, 6.501, 16.861], [1.21, 6.057, 23.143], [7.591, 9.734, 19.392], [6.297, 6.007, 20.95], [6.459, 6.051, 23.148], [7.573, 7.803, 22.861], [5.045, 4.302, 22.666], [10.297, 0.803, 22.663], [1.072, 9.562, 21.001], [10.342, 6.056, 24.616], [7.095, 5.624, 15.522], [3.169, 1.216, 19.891], [0.58, 2.573, 20.862], [2.323, 7.807, 22.855], [2.324, 0.806, 22.858], [3.75, 9.443, 20.735], [6.458, 2.549, 23.149], [8.27, 0.198, 15.769], [1.207, 9.556, 23.144], [1.192, 7.953, 18.954], [4.926, 0.711, 20.629], [10.337, 9.556, 24.618], [1.21, 2.555, 23.146], [2.648, 2.556, 24.675], [9.065, 6.37, 19.997], [7.389, 9.926, 17.282], [0.874, 6.048, 20.99], [9.011, 9.414, 20.853], [5.084, 9.552, 24.616], [9.046, 4.3, 24.246], [5.09, 2.552, 24.623], [5.092, 6.056, 24.622], [7.895, 9.552, 24.682], [2.324, 4.305, 22.859], [7.04, 6.754, 17.149], [10.06, 4.501, 20.421], [10.296, 4.301, 22.661], [2.471, 9.666, 19.18], [4.949, 8.835, 13.094], [5.981, 0.49, 19.001], [3.314, 3.949, 13.836], [4.05, 6.689, 16.219], [10.141, 3.45, 16.307], [10.424, 8.235, 17.067], [8.315, 4.037, 19.624], [3.605, 10.43, 17.592], [3.567, 5.572, 14.865], [10.008, 1.058, 16.234], [9.314, 8.62, 18.485], [2.516, 6.022, 18.419], [1.303, 0.239, 14.853], [8.083, 4.465, 16.872], [5.456, 2.11, 14.473], [5.396, 8.566, 16.99], [9.509, 8.867, 15.633], [7.504, 2.011, 15.725], [3.217, 3.897, 19.473], [4.933, 2.228, 16.875], [8.321, 5.069, 13.99], [6.944, 2.54, 18.201], [5.792, 4.612, 18.768]]}, "structure_after_r2SCAN": {"cell_angstrom": [10.5, 10.5, 30.0], "elements": "Si Si O O O O Si Si O Si Si Si O O Si O O O O O Si Si Si O Si Si O O Si Si O Si O O O O O Si Si O O O O O O O O O O O Si O Si O O O Si O O O Si O O O O O O O O Si Si O O O O O Hf Hf Hf O O O Hf O O O O O Hf O Hf O Hf O O O O Hf O O Hf O Hf Hf Hf O O Hf Hf O Hf O O O O O Hf O O O O O Hf Hf Hf O Hf O Hf O O O O O O Hf O O O O O Hf O Hf O O O O Pm W O O W O O Pm Pm O Pm Pm O O O O O Pm O", "tags": "11101110100010000010101010011111000100001110011001001010010111100110010111211111121212222121212112221222111211222212111221212112221111222222112111111111111111111111111", "positions_angstrom": [[3.307, 8.583, 12.842], [7.996, 1.174, 9.275], [2.448, 5.838, 9.654], [2.651, 1.291, 7.314], [7.531, 8.312, 12.708], [9.79, 9.064, 11.504], [6.369, 8.798, 13.71], [8.625, 1.405, 6.205], [9.615, 3.774, 12.186], [2.862, 2.906, 7.245], [1.826, 6.92, 8.598], [10.411, 3.842, 6.155], [3.185, 6.968, 13.49], [6.499, 3.457, 7.478], [7.624, 4.631, 7.522], [4.256, 3.054, 6.324], [7.015, 5.874, 6.698], [8.949, 10.359, 5.782], [6.759, 10.28, 14.231], [7.37, 8.236, 5.657], [10.366, 10.555, 11.122], [3.783, 0.12, 7.352], [3.655, 4.7, 9.776], [3.461, 9.398, 6.321], [8.57, 7.957, 11.543], [7.291, 8.768, 8.863], [8.755, 1.414, 7.848], [0.489, 2.786, 14.246], [0.232, 2.699, 12.679], [6.804, 4.106, 10.048], [2.196, 9.406, 13.608], [3.136, 1.803, 16.839], [2.096, 7.242, 5.452], [6.136, 8.044, 7.973], [7.091, 1.838, 5.719], [3.064, 1.336, 15.27], [9.135, 4.276, 7.068], [0.604, 6.722, 5.939], [6.324, 7.329, 6.509], [3.176, 3.6, 8.703], [1.618, 2.908, 11.899], [1.369, 10.522, 10.455], [7.156, 2.472, 9.856], [7.843, 4.937, 9.086], [9.776, 2.42, 5.573], [7.661, 7.993, 10.205], [1.532, 8.365, 9.229], [1.421, 3.504, 6.738], [3.222, 7.095, 7.774], [7.194, 4.524, 11.573], [3.409, 7.758, 6.296], [8.639, 8.682, 7.904], [8.549, 5.016, 12.357], [4.869, 7.239, 5.788], [3.194, 8.722, 11.208], [10.0, 7.893, 5.674], [8.78, 8.806, 6.255], [4.154, 2.049, 12.535], [7.026, 10.352, 9.111], [5.316, 4.696, 9.64], [3.143, 3.248, 12.357], [9.119, 6.431, 11.738], [3.577, 4.387, 11.33], [5.224, 0.85, 7.128], [3.758, 9.966, 8.813], [10.423, 1.039, 12.473], [5.188, 4.94, 15.053], [0.204, 5.249, 5.318], [0.657, 6.54, 7.556], [2.532, 9.462, 9.917], [5.748, 2.313, 6.606], [9.244, 0.806, 10.241], [1.758, 5.262, 15.503], [5.361, 2.974, 20.942], [7.397, 2.948, 24.644], [1.718, 2.62, 17.148], [6.932, 6.217, 19.176], [4.39, 4.804, 20.514], [4.454, 8.196, 20.448], [3.449, 8.361, 18.562], [5.823, 9.972, 21.017], [2.147, 6.453, 24.638], [9.896, 8.25, 20.487], [9.839, 2.951, 24.587], [0.457, 0.998, 18.939], [7.399, 6.447, 24.64], [2.14, 9.952, 24.642], [9.792, 8.204, 22.631], [8.543, 8.2, 24.217], [6.295, 7.695, 14.899], [5.956, 9.948, 23.117], [8.194, 1.419, 19.245], [8.544, 1.197, 24.219], [0.177, 4.541, 18.656], [7.07, 4.695, 22.828], [3.299, 6.568, 20.468], [1.105, 9.595, 16.831], [3.291, 1.2, 24.217], [4.543, 1.198, 22.633], [7.072, 1.196, 22.831], [1.408, 2.905, 19.153], [4.543, 8.198, 22.63], [3.291, 8.201, 24.214], [3.293, 4.7, 24.219], [9.699, 1.008, 20.495], [6.068, 8.241, 19.142], [-0.006, 6.846, 16.887], [0.707, 6.453, 23.111], [7.128, 10.127, 19.307], [5.804, 6.389, 20.963], [5.957, 6.447, 23.116], [7.071, 8.2, 22.829], [4.543, 4.699, 22.634], [9.794, 1.2, 22.632], [0.586, 9.96, 20.979], [9.84, 6.452, 24.584], [6.988, 5.724, 15.487], [2.725, 1.669, 19.964], [0.112, 2.97, 20.85], [1.821, 8.204, 22.823], [1.822, 1.203, 22.826], [3.304, 9.839, 20.638], [5.956, 2.946, 23.117], [7.866, 0.428, 15.777], [0.704, 9.953, 23.112], [0.82, 8.305, 18.978], [4.512, 1.115, 20.568], [9.835, 9.953, 24.587], [0.708, 2.952, 23.114], [2.146, 2.952, 24.643], [8.586, 6.738, 20.219], [6.94, 9.992, 17.227], [0.463, 6.438, 20.946], [8.537, 9.823, 20.779], [4.582, 9.948, 24.585], [8.544, 4.697, 24.215], [4.588, 2.948, 24.591], [4.589, 6.452, 24.59], [7.392, 9.949, 24.65], [1.822, 4.702, 22.828], [6.811, 6.745, 17.22], [9.66, 4.904, 20.401], [9.794, 4.698, 22.629], [2.04, 10.068, 19.08], [4.871, 8.918, 13.105], [5.634, 0.979, 18.961], [3.25, 4.054, 13.805], [3.732, 6.685, 16.319], [10.159, 3.671, 16.183], [10.142, 8.554, 17.124], [7.938, 4.427, 19.526], [3.218, 10.93, 17.689], [3.324, 5.709, 14.835], [9.597, 1.407, 15.972], [8.947, 8.868, 18.49], [2.098, 6.395, 18.488], [1.02, 0.433, 14.821], [7.996, 4.388, 16.553], [4.99, 2.478, 14.615], [5.208, 8.463, 16.994], [9.244, 9.134, 15.677], [6.809, 2.038, 15.909], [2.774, 4.32, 19.434], [4.404, 2.776, 16.932], [8.197, 5.275, 13.907], [6.581, 2.945, 18.105], [5.418, 4.914, 18.811]]}, "notes_on_the_results": {"known_limit": "Where our DFT code holds a lanthanide's 4f shell in the core, it uses pslibrary's PAW files with an added f projector. That projector was set by agreement with VASP, so a repeat in VASP isn't wholly independent. "}, "run_times": ["melt and quench of 2 cells with the learned potential PET-MAD, 64 runs (167 atoms): 3,200 to 5,192 s each on 4 vCPUs (AMD EPYC, Intel Xeon).", "r²SCAN relaxation in our DFT code, 128 runs (167 atoms): 168 to 844 s each on 16 vCPUs (AMD EPYC, Intel Xeon).", "HSE06 single point in our DFT code, 4 runs (167 atoms): 476 to 1,114 s each on 16 vCPUs (AMD EPYC, Intel Xeon)."]}